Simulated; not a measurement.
{"formula": "Sr4Fe3RuO12", "space_group": "P4/mmm", "property": "surface energy and work function", "of": {"face": "(0 0 1)", "terminations": ["Sr2O2, with Fe2O4 at 1.89 Å beneath it as cut", "FeRuO4, with Sr2O2 at 1.98 Å beneath it as cut"]}, "method": {"name": "r²SCAN on a slab", "program": "dft", "known_error": "In our r²SCAN tests on four faces of Fe and Ni, work functions were 0.25 to 1.0 eV too low, and Fe's mean surface energy matched measurement; other magnets' are untested."}, "notes": ["The slab was started in the crystal's magnetic order, and no other was tried at the face.", "The surface stress is rough: in our test on one face of a metal, it went from 0.8 to 1.9 N/m with the mesh and the thickness.", "The moments are sizes, for each element's outermost atoms, however deep those lie. Each is within a sphere whose radius is about 0.4 of its atom's shortest bond, so a change in that bond at the face changes the value by that alone.", "The cut breaks 26.6 Sr–O (2.78 Å), 3.3 Fe–O (2.00 Å) and 3.3 Ru–O (1.93 Å) bonds per nm², for the two new faces together.", "The slab's two sides differ, so its energy and stress are their means, and any pair of numbers is in the order of the terminations.", "The slab's atoms weren't shaken in DFT, so any distortion that orders the orbitals at the face may have been missed. In our tests with a U on six faces whose ions have a choice of orbitals, shaking lowered two surface energies, by 12 and 23%.", "The slab is bare and stoichiometric. A learned potential (PET-OMat) chose its cut and starting positions, from which r²SCAN relaxed it, with its middle held. A reconstruction may have been missed, and no other thickness was tried.", "The remaining notes are on the crystal's structure and ground state.", "Without a U, r²SCAN can turn an insulating oxide or halide with moments into a metal.", "r²SCAN can give a metal moments that are too large, or that the real one lacks, and can choose the wrong order."], "caution": "Some of these results are doubtful; see the notes after them.", "values": {"mean_surface_energy_J_per_m2": 1.16, "work_function_eV": [2.89, 5.34], "mean_tensile_surface_stress_averaged_over_directions_N_per_m": 2.6, "outer_atoms_move_out_from_slab_middle_A": [{"O": 0.02, "Sr": -0.18}, {"Fe": -0.08, "Ru": -0.07, "O": 0.03}], "moment_within_spheres_of_topmost_atoms_μB": [{"Fe": {"least": 2.86, "greatest": 3.43}, "Ru": 1.34}, {"Fe": 3.63, "Ru": 1.06}], "their_moment_within_spheres_in_the_crystal_μB": [{"Fe": {"least": 2.86, "greatest": 3.6}, "Ru": 1.33}, {"Fe": 3.72, "Ru": 1.33}]}, "structure": {"cell": {"a": 5.486, "c": 7.738}, "sites": [["Sr", "4i", 0, 0.5, 0.2432], ["Fe", "1a", 0, 0, 0], ["Fe", "1b", 0, 0, 0.5], ["Fe", "1c", 0.5, 0.5, 0], ["Ru", "1d", 0.5, 0.5, 0.5], ["O", "2g", 0, 0, 0.2421], ["O", "2h", 0.5, 0.5, 0.2502], ["O", "4j", 0.2451, 0.2451, 0], ["O", "4k", 0.2522, 0.2522, 0.5]], "relaxed_in": "r²SCAN", "starting_structure": "a guess, made by putting other elements into another crystal's structure, and relaxing or resizing it with learned potentials", "slab": {"atoms": 40, "thickness_A": 15.5, "surface_cell": {"a": 5.49, "b": 5.49, "gamma": 90.0}}}, "ground_state": {"method": "r²SCAN", "program": "dft", "energy_above_hull_meV_per_atom": 5, "magnetic_order": "ferrimagnetic"}, "notes_on_the_results": {"notes": ["In r²SCAN+U (U = 2.5 eV on Fe) the crystal is a metal. Here it's relaxed and cut without the U, which our slabs keep only for closed shells, or for magnets with a clear gap. The slab's d or f electrons may still have settled in other orbitals than the crystal's, which isn't checked directly.", "Another cut of this face gives 1.26 J/m², as the mean of its two sides.", "The remaining notes are on the crystal's structure and ground state.", "The ground state leaves out spin–orbit coupling, which is strong on Ru, and can change or remove the moments, and with them the order and any gap."]}, "run_times": {"this_property": ["The learned potential PET-OMat, first guess at the structure, which DFT may not use (20 atoms): 13 s on 4 vCPUs (AMD EPYC).", "The learned potential PET-OMat, screening and relaxations of candidate slabs, 5 runs: from 72 s (at most 96 atoms, 1 face) to 4.1 min (at most 159 atoms, 4 faces) on 16 vCPUs, summing to 12 min.", "r²SCAN relaxation in a fixed cell, 4 runs (spin-polarised, cell with vacuum): from 72 s (40 atoms, 49 k-points, 7 steps) to 5.6 min (60 atoms, 25 k-points, 10 steps) on 16 vCPUs (Intel Xeon), summing to 13 min.", "r²SCAN single point, 7 runs (spin-polarised): from 46 s (20 atoms, 900 k-points) to 4.6 min (40 atoms, 70 k-points, cell with vacuum) on 16 vCPUs (Intel Xeon), summing to 15 min.", "Together these used 11 vCPU-hours.", "These runs were for 4 cuts of its faces together."]}}